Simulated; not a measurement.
{"formula": "H3B3O6", "space_group": "Pnma", "property": "electric field gradients and quadrupole couplings", "method": {"name": "r²SCAN+rVV10", "program": "dft", "known_error": "In our tests on 74 crystals, 83 quadrupole couplings of various elements lay typically 10% from the measured ones, and within 25% four times in five, though small ones can be far off."}, "notes": ["The gradients are for atoms at rest. Vzz is the tensor's principal value of largest size. A coupling is the size of eQVzz/h, for the isotope's tabulated quadrupole moment Q (Stone, IAEA, INDC(NDS)-0833, 2021). A site's number counts its element's sites in the structure's order.", "Our tests had no ²H. Where water or a CH₃, NH₃ or NH₄ group turns, a measured coupling is an average, and can be far smaller.", "The remaining notes are on the crystal's structure and ground state.", "A real form can lie above another if it is made at high pressure or temperature. DFT can also misrank two forms, as r²SCAN puts rutile above anatase, and hcp Co above bcc.", "In a crystal of molecules, the gap in r²SCAN+rVV10 was typically 35 to 45% narrower than by G₀W₀ in our tests."], "values": {"sites": {"H1": {"Vzz_1e21_V_per_m2": 2.98, "asymmetry": 0.11, "isotope": "2H", "quadrupole_coupling_size_MHz": 0.206, "highest_NQR_line_MHz": 0.16}, "H2": {"Vzz_1e21_V_per_m2": 3.18, "asymmetry": 0.08, "isotope": "2H", "quadrupole_coupling_size_MHz": 0.22, "highest_NQR_line_MHz": 0.169}, "H3": {"Vzz_1e21_V_per_m2": 3.43, "asymmetry": 0.08, "isotope": "2H", "quadrupole_coupling_size_MHz": 0.237, "highest_NQR_line_MHz": 0.182}, "B1": {"Vzz_1e21_V_per_m2": 2.58, "asymmetry": 0.2, "Vzz_axis": "along b", "isotope": "11B", "quadrupole_coupling_size_MHz": 2.53, "highest_NQR_line_MHz": 1.27}, "B2": {"Vzz_1e21_V_per_m2": 2.6, "asymmetry": 0.22, "Vzz_axis": "along b", "isotope": "11B", "quadrupole_coupling_size_MHz": 2.55, "highest_NQR_line_MHz": 1.29}, "B3": {"Vzz_1e21_V_per_m2": 2.58, "asymmetry": 0.23, "Vzz_axis": "along b", "isotope": "11B", "quadrupole_coupling_size_MHz": 2.53, "highest_NQR_line_MHz": 1.28}, "O1": {"Vzz_1e21_V_per_m2": 9.28, "asymmetry": 0.52, "isotope": "17O", "quadrupole_coupling_size_MHz": 5.74, "highest_NQR_line_MHz": 1.64}, "O2": {"Vzz_1e21_V_per_m2": 10.6, "asymmetry": 0.47, "isotope": "17O", "quadrupole_coupling_size_MHz": 6.58, "highest_NQR_line_MHz": 1.9}, "O3": {"Vzz_1e21_V_per_m2": 8.47, "asymmetry": 0.65, "isotope": "17O", "quadrupole_coupling_size_MHz": 5.24, "highest_NQR_line_MHz": 1.47}, "O4": {"Vzz_1e21_V_per_m2": 8.2, "asymmetry": 0.36, "isotope": "17O", "quadrupole_coupling_size_MHz": 5.07, "highest_NQR_line_MHz": 1.49}, "O5": {"Vzz_1e21_V_per_m2": 9.87, "asymmetry": 0.47, "isotope": "17O", "quadrupole_coupling_size_MHz": 6.11, "highest_NQR_line_MHz": 1.76}, "O6": {"Vzz_1e21_V_per_m2": 8.31, "asymmetry": 0.6, "isotope": "17O", "quadrupole_coupling_size_MHz": 5.15, "highest_NQR_line_MHz": 1.45}}}, "structure": {"cell": {"a": 9.691, "b": 5.829, "c": 7.912}, "sites": [["H", "4c", 0.0403, 0.25, 0.2003], ["H", "4c", 0.2049, 0.25, -0.0155], ["H", "4c", 0.4675, 0.25, 0.0265], ["B", "4c", 0.1729, 0.25, 0.4985], ["B", "4c", 0.2934, 0.25, 0.7602], ["B", "4c", 0.4181, 0.25, 0.502], ["O", "4c", 0.0432, 0.25, 0.0752], ["O", "4c", 0.0535, 0.25, 0.4083], ["O", "4c", 0.1715, 0.25, 0.6718], ["O", "4c", 0.2964, 0.25, 0.4108], ["O", "4c", 0.2973, 0.25, 0.9323], ["O", "4c", 0.4159, 0.25, 0.6751]], "relaxed_in": "r²SCAN+rVV10", "starting_structure": "a measured one from the Crystallography Open Database"}, "ground_state": {"method": "r²SCAN+rVV10", "program": "dft", "energy_above_hull_meV_per_atom": 18, "magnetic_order": "none"}, "notes_on_the_results": {"notes": ["By Löwdin's projections, B1's p orbital along the axis of Vzz holds 0.51 electrons, and the two across it 0.60 each on average; B2's p orbital along the axis of Vzz holds 0.50 electrons, and the two across it 0.60 each on average; B3's p orbital along the axis of Vzz holds 0.51 electrons, and the two across it 0.60 each on average. These counts move charge from anions to cations, so they compare only between sites with like neighbours, and to about 0.03 electron. In our tests an imbalance of under 0.2 electron followed the gradient poorly.", "The remaining notes are on the crystal's structure and ground state.", "Its volume ends 8% smaller and its cell's b ends 7% shorter than in the measured structure from which it began. The calculation leaves out thermal and zero-point expansion.", "The crystal lies 18 meV per atom above another structure of this formula, a measured one (COD 9016135) in space group P2_1/c, whose strongest bonds, judged by their lengths, form chains."]}, "run_times": {"this_property": ["r²SCAN+rVV10 single point with electric field gradients (48 atoms, 90 k-points): 11 s on 16 vCPUs (AMD EPYC).", "r²SCAN+rVV10 single point (48 atoms, 90 k-points): 17 s on 16 vCPUs (AMD EPYC).", "Together these used 7.5 vCPU-minutes."]}}